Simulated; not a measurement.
{"material": "amorphous SiO₂/largely crystalline HfO₂ with an oxide layer of 50% Al and 50% Ge", "family": "dipole layers between amorphous silica and largely crystalline hafnia", "design": {"dopant": "Ge", "codopant": "Al", "share": 50}, "added_cations_1e14_per_cm2": {"Al": 3.63, "Ge": 3.63}, "method": "Learned potentials made this structure. NEP89 quenched the two films, and PET-MAD relaxed them, and then, with every mass set to 25 u, melted the middle of the stack at 5000 K, held it at 3200 K for 4.5 ps, cooled it to 1400 K in 9 ps and then to 100 K, and relaxed it. r²SCAN at 500 eV (PAW, Γ point, dipole correction) then relaxed it for up to 12 steps, towards 0.12 eV/Å. Atoms tagged 0 stayed where the potentials put them, and those tagged 2 moved as one body. The undoped stacks' and crystalline oxides' values were calculated beforehand in the DFT code, with the same PAW files. A threshold shift is the vacuum step of a blank, which is the same stack with a layer of HfO₂, less this stack's.", "check_against_measurements": "This method missed its check: for six elements, differences between mean shifts were 0.32 V off, where 0.25 was allowed and predicting no change gives 0.44. That supports a large change's direction, and not its size. The other quantities are unchecked. Measured with Al alone, in other stacks: +40 mV for each 10¹⁴/cm² (Suarez-Segovia et al., IEEE Electron Device Letters), and +0.12 V for 0.56 nm of its oxide (Zheng et al., IEEE Transactions on Electron Devices, 2022). No measured shift was compared for Ge.", "limits": "There is no silicon channel, gate metal or fixed charge, and the layer was put at the interface by hand. The potentials have no explicit long-range electrostatics. PET-MAD's energies favour large dipoles more than r²SCAN's do, so it probably exaggerates differences between layers. The slab's free faces can set its gap. The melt's height is fixed by an assumed volume for each oxide, which the added thickness mostly repeats.", "note": "This is one small glass. Its step scatters from glass to glass by 0.6 to 1.2 V, depending on the layer, so only the mean of many is a prediction. A state's shares are as the DFT code divides it among the atoms, and another division would give other shares.", "zero_of_the_shifts": "The blank only adds HfO₂ to HfO₂, which should shift nothing, yet its vacuum step lies 0.26 ± 0.05 V from that of the stack with no layer, for an unknown cause. So the zero of these shifts is unsure by about that much, and those from the blank were mostly more negative than the measured ones.", "threshold_shift_of_all_cells_V": {"mean": 0.237, "standard_error": 0.084, "cells": 124, "mean_from_the_stack_with_no_layer": 0.502}, "r2SCAN": {"vacuum_step_hafnia_less_silica_eV": -2.114, "slab_gap_eV": 4.261, "highest_filled_state_shares": {"O": 0.96, "Si": 0.03, "Hf": 0.01, "Al": 0.0, "Ge": 0.0}, "lowest_empty_state_shares": {"O": 0.43, "Si": 0.0, "Hf": 0.55, "Al": 0.0, "Ge": 0.02}, "threshold_shift_V": 0.686, "largest_force_left_eV_per_angstrom": 0.063, "dopants": {"Al": {"effective_coordination_number": 4.33, "oxygen_bond_angstrom": 1.812, "share_of_its_oxygens_on_Si": 0.12, "share_of_its_oxygens_on_Hf": 0.69}, "Ge": {"effective_coordination_number": 4.15, "oxygen_bond_angstrom": 1.766, "share_of_its_oxygens_on_Si": 0.31, "share_of_its_oxygens_on_Hf": 0.5}}, "Si_O_Si_bridges": 43, "oxygens_on_one_Si": 10, "O_O_bonds": 0}, "structure_from_the_learned_potentials": {"cell_angstrom": [10.5, 10.5, 29.0], "elements": "O Si Si Si O O O Si O O O Si Si O Si O Si Si Si O Si O O Si O O O Si Si O O O O O Si O O Si O O Si O O O O Si O O Si O O O O Si O Si O O O Si Si O O Si O O O O O O O O O O O O O O O Hf O O O Hf O O O Hf O O Hf O Hf O O O O Hf O O O Hf O O Hf O O Hf Hf Hf O O O Hf O Hf O O O O O Hf Hf Hf Hf O O O Hf Hf O O Hf O O O Hf Hf Hf O Hf O O O Al Ge Ge O O O Al Al O O O O O Al O O O Ge O Ge O O", "tags": "0011110000011011100100011010011000111010011111001101010011111000110111101221211111121212122121112112222112212112212122121212211112221222112122211111111111111111111111", "positions_angstrom": [[3.377, 3.662, 5.961], [4.443, 4.417, 6.945], [7.3, 6.767, 9.016], [3.436, 5.461, 14.555], [6.57, 7.916, 12.424], [10.242, 5.619, 11.458], [4.053, 10.207, 8.409], [3.452, 9.07, 7.406], [10.32, 10.194, 5.774], [0.429, 7.787, 7.058], [9.6, 4.135, 7.272], [3.401, 0.131, 12.661], [4.86, 0.09, 9.816], [0.727, 4.237, 5.317], [3.71, 5.306, 11.575], [5.017, 1.721, 9.713], [0.996, 6.613, 11.15], [1.226, 7.245, 8.406], [0.24, 4.218, 8.391], [2.303, 5.684, 10.878], [5.361, 7.169, 6.889], [0.87, 9.965, 8.229], [9.397, 2.346, 5.283], [7.916, 8.709, 12.861], [0.516, 1.168, 10.224], [4.699, 8.564, 6.502], [8.223, 8.067, 9.256], [9.644, 3.925, 5.685], [10.428, 0.563, 8.904], [1.996, 0.865, 12.299], [8.945, 0.016, 9.265], [4.219, 6.012, 6.822], [7.773, 5.666, 7.916], [6.551, 6.678, 5.897], [1.498, 1.938, 11.227], [4.551, 4.088, 10.928], [10.044, 3.733, 9.748], [0.819, 9.331, 6.729], [0.268, 8.947, 17.715], [2.749, 7.837, 8.244], [1.814, 3.294, 6.164], [8.404, 9.461, 11.521], [0.67, 3.115, 11.985], [4.326, 1.217, 13.342], [4.633, 6.621, 11.465], [2.438, 8.456, 14.883], [6.019, 4.172, 6.552], [0.948, 5.666, 8.502], [7.936, 9.513, 9.972], [6.367, 9.957, 9.827], [9.992, 1.498, 7.651], [8.907, 7.497, 13.326], [1.41, 1.772, 5.753], [4.092, 3.043, 9.793], [2.364, 9.515, 6.278], [7.235, 5.285, 6.407], [3.043, 9.475, 13.785], [2.621, 2.567, 10.256], [0.767, 7.654, 9.926], [9.986, 4.027, 11.349], [6.212, 6.489, 11.786], [4.112, 3.984, 8.469], [5.928, 7.349, 8.417], [10.37, 1.303, 6.069], [7.066, 6.092, 10.462], [8.604, 3.644, 12.077], [1.483, 3.366, 7.761], [7.736, 9.735, 14.061], [4.06, 10.169, 11.196], [6.377, 5.266, 12.824], [1.114, 7.457, 12.517], [8.346, 4.826, 5.29], [6.673, 2.481, 13.8], [3.518, 5.387, 21.899], [0.016, 0.136, 21.896], [0.15, 1.296, 18.17], [7.016, 7.914, 21.709], [6.064, 4.574, 17.613], [8.744, 5.648, 16.864], [2.175, 7.555, 18.162], [5.297, 0.194, 20.266], [1.629, 8.94, 19.733], [8.77, 8.978, 19.379], [0.018, 3.913, 23.285], [1.919, 0.943, 20.027], [8.766, 2.619, 23.656], [8.852, 6.184, 20.004], [1.767, 1.25, 22.179], [3.894, 8.148, 18.925], [5.266, 7.872, 23.664], [3.518, 3.912, 23.281], [8.762, 0.984, 19.877], [5.269, 1.249, 22.179], [8.701, 0.296, 16.765], [9.908, 3.082, 16.346], [2.196, 2.543, 17.088], [3.516, 2.66, 21.695], [8.638, 2.015, 18.039], [5.268, 5.652, 20.129], [1.771, 5.059, 23.716], [3.517, 0.134, 21.893], [8.767, 6.505, 22.196], [1.766, 2.619, 23.649], [7.954, 4.632, 14.818], [9.151, 7.381, 18.026], [8.767, 10.316, 23.713], [0.018, 5.389, 21.903], [7.071, 10.248, 19.49], [0.016, 9.169, 23.291], [3.532, 9.795, 19.818], [2.689, 8.518, 16.474], [5.267, 2.618, 23.651], [0.01, 2.664, 21.698], [6.768, 5.882, 16.172], [5.268, 5.058, 23.714], [0.018, 10.094, 19.42], [0.008, 7.916, 21.71], [8.764, 7.873, 23.671], [1.803, 6.124, 20.159], [7.016, 2.662, 21.696], [6.26, 7.629, 15.558], [8.766, 1.252, 22.181], [7.042, 5.262, 19.277], [5.269, 6.501, 22.192], [7.018, 3.911, 23.284], [3.676, 0.633, 18.212], [0.681, 0.466, 15.535], [8.885, 8.293, 16.233], [4.017, 4.029, 16.826], [3.517, 9.167, 23.288], [7.019, 5.387, 21.901], [1.768, 10.314, 23.71], [0.034, 4.915, 19.671], [5.266, 10.314, 23.71], [1.764, 7.873, 23.663], [8.769, 5.06, 23.716], [7.096, 9.351, 15.925], [3.402, 4.888, 19.794], [7.017, 9.167, 23.29], [3.232, 5.679, 17.984], [1.767, 6.502, 22.193], [7.018, 0.134, 21.896], [3.515, 7.912, 21.707], [7.106, 6.882, 18.153], [5.279, 0.864, 17.282], [2.566, 2.095, 18.811], [0.688, 1.85, 16.516], [2.962, 6.984, 14.461], [5.685, 0.234, 15.627], [0.713, 8.47, 14.88], [5.399, 1.632, 14.591], [9.548, 4.714, 15.627], [8.81, 3.813, 19.031], [2.58, 4.508, 15.521], [4.905, 5.245, 15.338], [4.858, 2.355, 16.183], [1.606, 3.6, 19.488], [10.116, 9.638, 16.147], [6.176, 9.687, 17.842], [3.44, 4.839, 13.086], [4.007, 3.178, 18.832], [0.01, 7.161, 13.847], [0.357, 6.251, 18.188], [7.377, 3.928, 13.287], [6.717, 1.552, 18.29], [0.113, 5.627, 14.62]]}, "structure_after_r2SCAN": {"cell_angstrom": [10.5, 10.5, 29.0], "elements": "O Si Si Si O O O Si O O O Si Si O Si O Si Si Si O Si O O Si O O O Si Si O O O O O Si O O Si O O Si O O O O Si O O Si O O O O Si O Si O O O Si Si O O Si O O O O O O O O O O O O O O O Hf O O O Hf O O O Hf O O Hf O Hf O O O O Hf O O O Hf O O Hf O O Hf Hf Hf O O O Hf O Hf O O O O O Hf Hf Hf Hf O O O Hf Hf O O Hf O O O Hf Hf Hf O Hf O O O Al Ge Ge O O O Al Al O O O O O Al O O O Ge O Ge O O", "tags": "0011110000011011100100011010011000111010011111001101010011111000110111101221211111121212122121112112222112212112212122121212211112221222112122211111111111111111111111", "positions_angstrom": [[3.377, 3.662, 5.961], [4.443, 4.417, 6.945], [7.339, 6.811, 8.975], [3.789, 5.656, 14.566], [6.774, 7.901, 12.576], [10.457, 5.656, 11.528], [4.053, 10.207, 8.409], [3.452, 9.07, 7.406], [10.32, 10.194, 5.774], [0.429, 7.787, 7.058], [9.6, 4.135, 7.272], [3.628, 0.301, 12.663], [4.938, 0.129, 9.759], [0.727, 4.237, 5.317], [3.888, 5.362, 11.575], [5.135, 1.751, 9.626], [1.167, 6.681, 11.166], [1.226, 7.245, 8.406], [0.24, 4.218, 8.391], [2.484, 5.77, 10.888], [5.361, 7.169, 6.889], [0.87, 9.965, 8.229], [9.397, 2.346, 5.283], [8.11, 8.775, 12.872], [0.573, 1.141, 10.231], [4.699, 8.564, 6.502], [8.273, 8.122, 9.099], [9.644, 3.925, 5.685], [10.428, 0.563, 8.904], [2.162, 0.908, 12.304], [8.939, 0.088, 9.273], [4.219, 6.012, 6.822], [7.773, 5.666, 7.916], [6.551, 6.678, 5.897], [1.604, 1.913, 11.19], [4.627, 4.078, 10.93], [10.087, 3.765, 9.779], [0.819, 9.331, 6.729], [0.72, 9.245, 17.74], [2.749, 7.837, 8.244], [1.814, 3.294, 6.164], [8.49, 9.393, 11.439], [0.858, 3.141, 11.95], [4.518, 1.422, 13.363], [4.85, 6.649, 11.449], [2.799, 8.637, 14.89], [6.019, 4.172, 6.552], [0.948, 5.666, 8.502], [7.976, 9.511, 9.911], [6.411, 9.936, 9.771], [9.992, 1.498, 7.651], [9.196, 7.674, 13.407], [1.41, 1.772, 5.753], [4.174, 3.045, 9.775], [2.364, 9.515, 6.278], [7.235, 5.285, 6.407], [3.387, 9.635, 13.787], [2.723, 2.5, 10.2], [0.811, 7.667, 9.931], [10.17, 4.076, 11.371], [6.415, 6.531, 11.821], [4.112, 3.984, 8.469], [5.928, 7.349, 8.417], [10.37, 1.303, 6.069], [7.252, 6.207, 10.472], [8.825, 3.7, 12.156], [1.483, 3.366, 7.761], [7.954, 9.905, 13.987], [4.238, 10.297, 11.209], [6.589, 5.285, 12.826], [1.35, 7.602, 12.479], [8.346, 4.826, 5.29], [6.96, 2.604, 13.92], [4.021, 5.718, 21.939], [0.52, 0.467, 21.936], [0.606, 1.563, 18.191], [7.52, 8.245, 21.749], [6.5, 4.851, 17.659], [9.169, 5.935, 16.843], [2.643, 7.842, 18.195], [5.795, 0.46, 20.32], [2.108, 9.249, 19.753], [9.24, 9.264, 19.395], [0.521, 4.244, 23.325], [2.391, 1.257, 20.082], [9.269, 2.95, 23.696], [9.333, 6.469, 20.046], [2.271, 1.581, 22.218], [4.366, 8.459, 18.928], [5.77, 8.203, 23.704], [4.021, 4.242, 23.321], [9.246, 1.279, 19.901], [5.772, 1.58, 22.219], [9.146, 0.6, 16.741], [10.349, 3.345, 16.375], [2.642, 2.811, 17.155], [4.019, 2.991, 21.735], [9.1, 2.305, 18.05], [5.766, 5.951, 20.176], [2.274, 5.39, 23.755], [4.021, 0.464, 21.933], [9.271, 6.836, 22.236], [2.27, 2.95, 23.689], [8.304, 4.821, 14.846], [9.602, 7.663, 18.02], [9.271, 10.647, 23.752], [0.522, 5.72, 21.943], [7.554, 10.542, 19.509], [0.52, 9.5, 23.331], [4.014, 10.083, 19.865], [3.096, 8.728, 16.467], [5.771, 2.949, 23.691], [0.513, 2.995, 21.738], [7.169, 6.132, 16.204], [5.771, 5.389, 23.754], [0.484, 10.377, 19.445], [0.512, 8.247, 21.75], [9.268, 8.204, 23.711], [2.291, 6.437, 20.197], [7.519, 2.993, 21.736], [6.691, 7.894, 15.65], [9.27, 1.583, 22.221], [7.526, 5.542, 19.305], [5.773, 6.832, 22.232], [7.522, 4.242, 23.324], [4.152, 0.931, 18.288], [1.156, 0.733, 15.57], [9.316, 8.607, 16.255], [4.446, 4.299, 16.864], [4.021, 9.498, 23.328], [7.523, 5.718, 21.941], [2.272, 10.645, 23.75], [0.515, 5.229, 19.715], [5.77, 10.645, 23.75], [2.268, 8.204, 23.703], [9.273, 5.391, 23.756], [7.507, 9.637, 15.916], [3.897, 5.209, 19.831], [7.521, 9.498, 23.33], [3.706, 5.974, 18.024], [2.271, 6.833, 22.233], [7.522, 0.465, 21.936], [4.019, 8.243, 21.747], [7.576, 7.151, 18.196], [5.723, 1.124, 17.323], [3.034, 2.403, 18.871], [1.151, 2.124, 16.544], [3.289, 7.167, 14.443], [5.99, 0.431, 15.665], [1.082, 8.694, 14.882], [5.617, 1.798, 14.62], [9.924, 4.942, 15.624], [9.308, 4.108, 19.042], [2.972, 4.738, 15.596], [5.283, 5.503, 15.339], [5.239, 2.594, 16.229], [2.084, 3.913, 19.536], [10.562, 9.932, 16.177], [6.655, 9.984, 17.876], [3.695, 4.973, 13.126], [4.476, 3.482, 18.888], [0.328, 7.39, 13.872], [0.816, 6.553, 18.222], [7.649, 4.039, 13.376], [7.185, 1.845, 18.305], [0.486, 5.857, 14.632]]}, "run_times": ["melt and quench of 2 cells with the learned potential PET-MAD, 64 runs (166 atoms): 2,075 to 5,449 s each on 4 vCPUs (AMD EPYC, Intel Xeon).", "r²SCAN relaxation, 128 runs (166 atoms): 101 to 726 s each on 16 vCPUs (AMD EPYC, Intel Xeon).", "HSE06 single point, 4 runs (166 atoms): 355 to 490 s each on 16 vCPUs (AMD EPYC)."]}